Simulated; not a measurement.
{"material": "amorphous SiO₂/largely crystalline HfO₂ with an oxide layer of 75% Sr and 25% Li", "family": "dipole layers between amorphous silica and largely crystalline hafnia", "design": {"dopant": "Sr", "codopant": "Li", "share": 25}, "added_cations_1e14_per_cm2": {"Li": 1.81, "Sr": 5.44}, "method": "Learned potentials made this structure. NEP89 quenched the two films, and PET-MAD relaxed them, and then, with every mass set to 25 u, melted the middle of the stack at 5000 K, held it at 3200 K for 4.5 ps, cooled it to 1400 K in 9 ps and then to 100 K, and relaxed it. r²SCAN at 500 eV (PAW, Γ point, dipole correction) then relaxed it for up to 12 steps, towards 0.12 eV/Å. Atoms tagged 0 stayed where the potentials put them, and those tagged 2 moved as one body. The undoped stacks' and crystalline oxides' values were calculated beforehand in the DFT code, with the same PAW files. A threshold shift is the vacuum step of a blank, which is the same stack with a layer of HfO₂, less this stack's.", "check_against_measurements": "This method missed its check: for six elements, differences between mean shifts were 0.32 V off, where 0.25 was allowed and predicting no change gives 0.44. That supports a large change's direction, and not its size. The other quantities are unchecked. No measured shift was compared for Li. Measured with Sr alone, in other stacks: the most negative of five caps of unknown dose (Kirsch et al., Applied Physics Letters, 2008), whose shifts were 0.25 to 0.6 V in size (Sivasubramani et al., VLSI Symposium 2007).", "limits": "There is no silicon channel, gate metal or fixed charge, and the layer was put at the interface by hand. The potentials have no explicit long-range electrostatics. PET-MAD's energies favour large dipoles more than r²SCAN's do, so it probably exaggerates differences between layers. The slab's free faces can set its gap. The melt's height is fixed by an assumed volume for each oxide, which the added thickness mostly repeats.", "note": "This is one small glass. Its step scatters from glass to glass by 0.6 to 1.2 V, depending on the layer, so only the mean of many is a prediction. A state's shares are as the DFT code divides it among the atoms, and another division would give other shares.", "zero_of_the_shifts": "The blank only adds HfO₂ to HfO₂, which should shift nothing, yet its vacuum step lies 0.26 ± 0.05 V from that of the stack with no layer, for an unknown cause. So the zero of these shifts is unsure by about that much, and those from the blank were mostly more negative than the measured ones.", "threshold_shift_of_all_cells_V": {"mean": -1.219, "standard_error": 0.075, "cells": 128, "mean_from_the_stack_with_no_layer": -0.954}, "r2SCAN": {"vacuum_step_hafnia_less_silica_eV": 1.516, "slab_gap_eV": 2.783, "highest_filled_state_shares": {"Si": 0.0, "O": 0.95, "Hf": 0.04, "Sr": 0.0, "Li": 0.0}, "lowest_empty_state_shares": {"Si": 0.27, "O": 0.69, "Hf": 0.0, "Sr": 0.01, "Li": 0.03}, "threshold_shift_V": -2.935, "largest_force_left_eV_per_angstrom": 0.102, "dopants": {"Li": {"effective_coordination_number": 2.96, "oxygen_bond_angstrom": 1.971, "share_of_its_oxygens_on_Si": 1.0, "share_of_its_oxygens_on_Hf": 0.0}, "Sr": {"effective_coordination_number": 4.85, "oxygen_bond_angstrom": 2.532, "share_of_its_oxygens_on_Si": 0.71, "share_of_its_oxygens_on_Hf": 0.38}}, "Si_O_Si_bridges": 41, "oxygens_on_one_Si": 14, "O_O_bonds": 0}, "structure_from_the_learned_potentials": {"cell_angstrom": [10.5, 10.5, 29.0], "elements": "Si O O Si Si Si Si O O Si Si O Si O O O O O O Si O O Si O O O O Si O Si O Si O O O O O O Si O O O Si O Si O Si Si O Si O Si Si O O Si O O O O O O O Si O Si O O O O O O O O O Hf Hf Hf O O O Hf O Hf O Hf O Hf Hf Hf O O O Hf O O Hf Hf O O Hf Hf O O O Hf O O Hf O O Hf O O O O O Hf Hf O O Hf O O Hf O O Hf Hf O O O O O O O O O O O Hf O O O O O O O Sr Li Sr O Sr O Sr Li Sr Sr O", "tags": "000110000011010101110110011001011111011101001111100011011110010010101010121212222212222122112112112121211122111211212122112212222111211211211122111111111111111", "positions_angstrom": [[0.76, 0.581, 6.068], [4.452, 4.374, 8.234], [8.65, 3.185, 6.957], [7.792, 2.516, 15.986], [9.972, 5.346, 10.38], [4.683, 7.5, 6.767], [5.706, 1.906, 6.16], [0.191, 9.733, 6.775], [2.17, 0.05, 5.415], [8.631, 1.666, 6.368], [7.122, 5.071, 11.714], [4.494, 7.761, 10.534], [9.533, 9.768, 7.917], [0.369, 9.705, 14.141], [4.379, 6.017, 6.154], [0.907, 4.698, 10.879], [1.183, 1.844, 6.993], [8.886, 7.925, 13.917], [8.723, 5.306, 11.391], [7.23, 10.104, 12.443], [5.341, 3.475, 5.896], [5.673, 9.882, 9.269], [5.034, 4.146, 9.748], [3.704, 10.429, 7.67], [3.813, 7.754, 8.123], [1.956, 1.707, 11.644], [10.237, 6.874, 9.837], [9.352, 4.511, 7.561], [2.787, 3.875, 6.257], [1.84, 4.702, 14.749], [4.206, 8.718, 5.777], [6.086, 2.279, 11.522], [10.258, 9.609, 9.402], [4.657, 2.134, 12.29], [6.867, 0.907, 11.561], [6.708, 8.824, 11.524], [7.197, 1.58, 5.618], [6.937, 7.385, 9.403], [2.249, 4.533, 9.966], [6.672, 5.947, 12.944], [8.646, 0.603, 7.61], [3.659, 4.15, 10.665], [1.56, 3.396, 7.204], [2.054, 3.38, 8.75], [3.213, 7.476, 9.559], [0.307, 4.612, 14.249], [0.352, 8.336, 10.259], [3.431, 1.099, 11.717], [1.978, 8.406, 10.052], [7.62, 7.162, 7.916], [9.89, 1.242, 5.375], [4.726, 0.668, 8.7], [5.946, 8.499, 10.122], [8.86, 10.148, 12.47], [8.622, 8.436, 7.913], [9.818, 8.998, 13.164], [6.121, 5.172, 10.375], [3.776, 1.039, 9.991], [7.581, 3.213, 17.53], [9.582, 4.357, 9.157], [0.354, 4.46, 6.926], [0.183, 8.401, 11.864], [4.675, 0.869, 5.441], [4.265, 4.461, 6.61], [6.672, 9.867, 13.909], [3.661, 10.243, 6.045], [2.54, 6.013, 9.395], [8.454, 5.859, 7.332], [2.874, 5.895, 14.195], [5.608, 1.663, 7.777], [5.778, 2.719, 9.982], [6.298, 7.531, 7.029], [10.092, 5.044, 19.872], [6.566, 1.594, 23.623], [2.387, 7.246, 17.813], [5.128, 1.593, 22.097], [6.019, 1.665, 18.207], [10.384, 5.089, 22.093], [6.24, 10.342, 21.81], [9.011, 5.087, 23.561], [3.714, 6.849, 21.618], [10.378, 1.593, 22.094], [4.869, 6.846, 17.94], [5.126, 8.594, 22.103], [3.712, 10.346, 21.615], [7.713, 10.342, 23.195], [8.972, 3.333, 21.61], [3.66, 7.003, 19.535], [7.716, 6.841, 23.195], [7.717, 3.338, 23.193], [3.62, 10.282, 12.583], [4.966, 3.36, 18.028], [3.755, 8.598, 23.575], [0.974, 5.003, 18.203], [9.193, 1.816, 15.578], [8.966, 6.843, 21.611], [0.991, 1.585, 18.434], [8.669, 6.736, 19.161], [1.314, 8.594, 23.622], [6.728, 1.233, 16.245], [2.463, 6.843, 23.2], [8.779, 3.344, 19.396], [6.249, 3.341, 21.802], [2.33, 8.662, 19.867], [10.178, 8.601, 19.987], [3.542, 3.397, 19.511], [1.0, 3.341, 21.802], [6.572, 5.089, 23.623], [8.776, 10.162, 19.542], [10.152, 1.59, 19.953], [7.658, 1.383, 19.35], [2.465, 3.341, 23.196], [4.882, 5.143, 19.912], [2.157, 3.202, 18.005], [0.992, 6.843, 21.809], [4.824, 8.661, 20.014], [0.99, 10.344, 21.809], [6.07, 5.216, 17.931], [2.461, 10.344, 23.199], [9.007, 8.593, 23.566], [1.832, 5.282, 16.319], [3.592, 6.624, 16.222], [3.756, 1.594, 23.571], [3.722, 3.34, 21.614], [0.981, 8.633, 18.419], [6.241, 6.844, 21.812], [1.32, 5.09, 23.622], [10.377, 8.594, 22.095], [5.132, 5.09, 22.098], [2.045, 10.362, 17.935], [7.553, 4.973, 19.513], [7.728, 6.268, 17.372], [8.963, 10.344, 21.608], [2.389, 5.193, 19.574], [4.909, 1.602, 19.979], [6.567, 8.592, 23.625], [2.404, 1.556, 19.84], [9.995, 10.242, 17.911], [1.314, 1.596, 23.624], [7.771, 8.574, 19.049], [3.614, 10.323, 19.465], [10.213, 3.335, 17.974], [3.76, 5.092, 23.567], [9.006, 1.588, 23.568], [10.329, 6.852, 17.95], [6.928, 3.489, 12.166], [5.135, 5.332, 16.055], [3.772, 8.302, 15.274], [0.539, 2.077, 13.798], [1.864, 1.58, 9.779], [8.638, 9.969, 15.796], [2.572, 3.27, 14.548], [4.715, 10.449, 15.285], [7.288, 3.625, 14.961], [2.502, 8.285, 13.269], [7.03, 7.723, 13.284], [4.973, 4.171, 14.065], [8.693, 5.632, 15.045], [4.789, 0.152, 17.804]]}, "structure_after_r2SCAN": {"cell_angstrom": [10.5, 10.5, 29.0], "elements": "Si O O Si Si Si Si O O Si Si O Si O O O O O O Si O O Si O O O O Si O Si O Si O O O O O O Si O O O Si O Si O Si Si O Si O Si Si O O Si O O O O O O O Si O Si O O O O O O O O O Hf Hf Hf O O O Hf O Hf O Hf O Hf Hf Hf O O O Hf O O Hf Hf O O Hf Hf O O O Hf O O Hf O O Hf O O O O O Hf Hf O O Hf O O Hf O O Hf Hf O O O O O O O O O O O Hf O O O O O O O Sr Li Sr O Sr O Sr Li Sr Sr O", "tags": "000110000011010101110110011001011111011101001111100011011110010010101010121212222212222122112112112121211122111211212122112212222111211211211122111111111111111", "positions_angstrom": [[0.76, 0.581, 6.068], [4.452, 4.374, 8.234], [8.65, 3.185, 6.957], [8.053, 2.897, 15.714], [10.014, 5.374, 10.353], [4.683, 7.5, 6.767], [5.706, 1.906, 6.16], [0.191, 9.733, 6.775], [2.17, 0.05, 5.415], [8.631, 1.666, 6.368], [7.148, 5.194, 11.615], [4.523, 7.812, 10.537], [9.533, 9.768, 7.917], [0.508, 9.786, 14.029], [4.379, 6.017, 6.154], [0.923, 4.688, 10.857], [1.183, 1.844, 6.993], [8.96, 8.066, 13.906], [8.757, 5.421, 11.339], [7.341, 10.182, 12.39], [5.341, 3.475, 5.896], [5.68, 9.902, 9.249], [5.078, 4.155, 9.722], [3.704, 10.429, 7.67], [3.813, 7.754, 8.123], [2.05, 1.921, 11.576], [10.313, 6.876, 9.754], [9.352, 4.511, 7.561], [2.787, 3.875, 6.257], [2.113, 4.946, 14.508], [4.206, 8.718, 5.777], [6.188, 2.358, 11.478], [10.276, 9.61, 9.381], [4.766, 2.218, 12.254], [7.005, 1.011, 11.524], [6.752, 8.926, 11.493], [7.197, 1.58, 5.618], [6.955, 7.431, 9.401], [2.29, 4.517, 9.99], [6.572, 6.136, 12.72], [8.646, 0.603, 7.61], [3.718, 4.146, 10.653], [1.56, 3.396, 7.204], [2.054, 3.38, 8.75], [3.247, 7.481, 9.575], [0.61, 4.87, 13.924], [0.388, 8.335, 10.225], [3.501, 1.258, 11.676], [2.013, 8.433, 10.018], [7.62, 7.162, 7.916], [9.89, 1.242, 5.375], [4.726, 0.668, 8.7], [5.975, 8.542, 10.133], [8.967, 10.196, 12.355], [8.622, 8.436, 7.913], [9.913, 9.082, 13.114], [6.194, 5.201, 10.224], [3.796, 1.11, 9.957], [7.852, 3.628, 17.242], [9.582, 4.357, 9.157], [0.354, 4.46, 6.926], [0.218, 8.385, 11.819], [4.675, 0.869, 5.441], [4.265, 4.461, 6.61], [6.79, 9.998, 13.862], [3.661, 10.243, 6.045], [2.586, 6.016, 9.451], [8.454, 5.859, 7.332], [3.195, 6.064, 13.92], [5.608, 1.663, 7.777], [5.838, 2.739, 9.935], [6.298, 7.531, 7.029], [10.378, 5.532, 19.576], [6.85, 2.047, 23.328], [2.572, 7.541, 17.578], [5.412, 2.046, 21.802], [6.281, 2.105, 17.924], [10.668, 5.541, 21.798], [6.524, 10.794, 21.515], [9.295, 5.54, 23.266], [3.998, 7.301, 21.322], [10.662, 2.045, 21.799], [5.09, 7.28, 17.65], [5.41, 9.047, 21.808], [3.996, 10.799, 21.32], [7.997, 10.794, 22.9], [9.256, 3.785, 21.314], [3.91, 7.438, 19.266], [8.0, 7.293, 22.9], [8.001, 3.79, 22.898], [3.662, 10.435, 12.521], [5.232, 3.795, 17.75], [4.039, 9.051, 23.28], [1.273, 5.49, 17.978], [9.399, 2.053, 15.396], [9.25, 7.295, 21.315], [1.277, 2.03, 18.123], [8.95, 7.23, 18.891], [1.598, 9.046, 23.327], [6.858, 1.731, 15.893], [2.747, 7.295, 22.904], [9.064, 3.802, 19.102], [6.533, 3.794, 21.507], [2.593, 9.111, 19.538], [10.445, 9.02, 19.671], [3.814, 3.824, 19.235], [1.284, 3.793, 21.507], [6.856, 5.541, 23.328], [9.088, 10.649, 19.258], [10.436, 2.053, 19.639], [7.938, 1.829, 19.046], [2.749, 3.793, 22.901], [5.176, 5.594, 19.616], [2.425, 3.679, 17.74], [1.276, 7.295, 21.514], [5.093, 9.094, 19.716], [1.274, 10.796, 21.514], [6.321, 5.663, 17.722], [2.745, 10.796, 22.904], [9.291, 9.045, 23.27], [2.011, 5.667, 16.012], [3.818, 6.922, 15.989], [4.04, 2.046, 23.276], [4.005, 3.792, 21.318], [1.248, 9.076, 18.102], [6.525, 7.296, 21.516], [1.604, 5.543, 23.327], [10.661, 9.046, 21.8], [5.416, 5.543, 21.803], [2.354, 10.796, 17.593], [7.848, 5.422, 19.247], [7.942, 6.754, 17.152], [9.247, 10.796, 21.313], [2.678, 5.615, 19.362], [5.183, 2.048, 19.68], [6.851, 9.044, 23.33], [2.674, 1.982, 19.526], [10.321, 10.713, 17.637], [1.598, 2.049, 23.328], [8.091, 9.106, 18.616], [3.894, 10.752, 19.179], [10.479, 3.834, 17.661], [4.044, 5.544, 23.272], [9.29, 2.04, 23.273], [10.541, 7.31, 17.596], [6.99, 3.61, 12.078], [5.417, 5.709, 15.83], [3.918, 8.584, 15.041], [0.689, 2.363, 13.697], [1.883, 1.617, 9.766], [8.708, 10.205, 15.743], [2.787, 3.469, 14.465], [4.787, 10.764, 15.112], [7.728, 4.062, 14.679], [2.61, 8.408, 13.101], [6.997, 7.806, 13.423], [5.24, 4.339, 14.024], [9.203, 5.932, 15.152], [5.092, 0.556, 17.542]]}, "run_times": ["melt and quench of 2 cells with the learned potential PET-MAD, 64 runs (159 atoms): 2,457 to 6,247 s each on 4 vCPUs (AMD EPYC, Intel Xeon).", "r²SCAN relaxation, 128 runs (159 atoms): 148 to 805 s each on 16 vCPUs (AMD EPYC, Intel Xeon).", "HSE06 single point, 4 runs (159 atoms): 485 to 818 s each on 16 vCPUs (AMD EPYC, Intel Xeon)."]}